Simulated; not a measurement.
{"formula": "RbCuUSe3", "space_group": "Cmcm", "property": "magnetic ordering temperature, exchange couplings and magnons", "method": {"name": "r²SCAN+rVV10 fit to collinear orders' energies, with a classical Monte Carlo", "program": "The DFT code and UppASD 6.0.2", "known_error": "Our tests had too few crystals with such spins to give its error."}, "notes": ["These values belong to the calculated collinear order, which may well not be the real one, and another order would have others.", "The couplings are from the energies of collinear orders, with the relaxed crystal held. 12 runs were made, in cells of up to 24 atoms. The k-meshes have 32 to 81 points.", "The Curie–Weiss temperature is much rougher than an ordering temperature, and can have the wrong sign where couplings compete.", "With the same couplings, quantum spins S would have mean-field and Curie–Weiss temperatures (S + 1)/S times as large as these classical ones.", "The remaining notes are on the crystal's structure and ground state.", "A partly filled 5f shell has several states in r²SCAN, and a calculation can end in one that is up to 0.1 eV per atom above the lowest, with another gap and another ranking of the magnetic orders.", "The ground state's moments on uranium are the spins alone, without the orbital moments that spin–orbit coupling brings. The real moments on uranium, and their order, may be quite different, or they may vanish.", "r²SCAN puts the filled 5f levels of uranium too high and the empty ones too low, so the real gap may be much wider than r²SCAN's.", "With spin–orbit coupling a gap in r²SCAN+rVV10 is usually too narrow, so it needn't be nearer the real one than the gap without.", "r²SCAN+rVV10 can choose the wrong magnetic order, or give one to a crystal that really has none."], "caution": "Some of these results are doubtful; see the notes after them.", "structure": {"cell": {"a": 4.103, "b": 14.897, "c": 10.718}, "sites": [["Rb", "4c", 0, 0.2572, 0.25], ["Cu", "4c", 0, 0.5353, 0.25], ["U", "4a", 0, 0, 0], ["Se", "4c", 0, 0.9402, 0.25], ["Se", "8f", 0, 0.3745, 0.5621]], "relaxed_in": "r²SCAN+rVV10", "starting_structure": "a calculated one from the Open Quantum Materials Database"}, "values": {"curie_temperature_K": null}, "ground_state": {"method": "r²SCAN+rVV10", "program": "dft", "energy_above_hull_meV_per_atom": 0, "magnetic_order": "ferromagnetic", "kind_of_order_is_decided_in_this_method": false}, "notes_on_the_results": {"notes": ["The fit is too poor for any of the figures below to be given as a value. Such a misfit comes from couplings of more than two spins, from orbitals that are filled differently in different orders, or from longer couplings than could be fitted.", "They are fitted to E = −Σ J e·e over pairs of unit vectors, so a positive J favours parallel spins. There are 4 couplings, out to 7.7 Å, which take in those of longer bonds. Of the couplings, 3 are too small to tell from none, and taken as none. The model lacks a coupling between spins two steps apart along a row of neighbours, at 8.2 Å, which no order in a merely doubled cell can show. The fit misses the energies by 5.6 meV per spin, where those energies span 29 meV per spin. The spins are U 2.0 μB, by the orders' net moments. Spin–orbit coupling is left out, and the functional describes the f moments of U badly, so what follows may be far from the truth.", "The chief couplings in meV, each with the first atom's number of such neighbours: U–U +7.61 (2 at 5.36 Å).", "All of one atom's couplings add up to: U +15.2 meV.", "In the model this order is stable against every small turn, so no spiral, canting or other order lies lower.", "In a classical Monte Carlo (UppASD) it orders at 1.9 K, against 59 K in mean field. Its couplings of over a twentieth of the strongest join the spins only into chains. The Monte Carlo's figure then rests on what little holds the order together, and on the shape of the sample that was simulated, so it isn't given as a value. Whether and where the real crystal orders would also depend on quantum fluctuations and on the anisotropy, which is left out. The Curie–Weiss temperature is +59 K for these classical spins.", "Magnons, by UppASD's linear spin-wave theory without anisotropy: their band is 30 meV wide, and some spins twist almost freely, at least in one direction, so no stiffness is given for the long waves.", "The remaining notes are on the crystal's structure and ground state.", "The magnetic order is undecided, since the lowest states are too close to rank with confidence."]}, "run_times": {"this_property": ["r²SCAN+rVV10 single point, 12 runs (spin-polarised): from 16 s (12 atoms, 81 k-points) to 91 s (24 atoms, 32 k-points) on 16 vCPUs (Intel Xeon), summing to 9.4 min.", "UppASD, classical Heisenberg Monte Carlo temperature scan with the model's ground state and spin waves (2 spins and 2 couplings per cell, supercells of some thousands of spins): 34 s on 16 vCPUs (AMD EPYC).", "Together these used 2.7 vCPU-hours."]}}